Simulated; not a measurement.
{"material": "amorphous SiO₂/largely crystalline HfO₂ with an oxide layer of 50% Ca and 50% Dy", "family": "dipole layers between amorphous silica and largely crystalline hafnia", "design": {"dopant": "Ca", "codopant": "Dy", "share": 50}, "added_cations_1e14_per_cm2": {"Ca": 3.63, "Dy": 3.63}, "method": "Learned potentials made this structure. NEP89 quenched the two films, and PET-MAD relaxed them, and then, with every mass set to 25 u, melted the middle of the stack at 5000 K, held it at 3200 K for 4.5 ps, cooled it to 1400 K in 9 ps and then to 100 K, and relaxed it. r²SCAN in our DFT code at 500 eV (PAW, Γ point, dipole correction) then relaxed it for up to 12 steps, towards 0.12 eV/Å. Atoms tagged 0 stayed where the potentials put them, and those tagged 2 moved as one body. The undoped stacks' and crystalline oxides' values were calculated beforehand in our DFT code, with the same PAW files. A threshold shift is the vacuum step of a blank, which is the same stack with a layer of HfO₂, less this stack's. The learned potential is poor for open 4f shells, so it melted Y in place of Dy, and only the DFT relaxation tells the two apart. There Dy is trivalent, with its 4f electrons held in the core, so their levels are left out of the gap.", "check_against_measurements": "This method missed its check: for six elements, differences between mean shifts were 0.32 V off, where 0.25 was allowed and predicting no change gives 0.44. That supports a large change's direction, and not its size. The other quantities are unchecked. No measured shift was compared for Ca. Measured with Dy alone, in other stacks: about −0.25 V from a 1 nm cap, of which an unknown share reached the interface (Van Elshocht et al., Journal of Vacuum Science and Technology B 27, 209, 2009).", "limits": "There is no silicon channel, gate metal or fixed charge, and the layer was put at the interface by hand. The potentials have no explicit long-range electrostatics. PET-MAD's energies favour large dipoles more than r²SCAN's do, so it probably exaggerates differences between layers. The slab's free faces can set its gap. The melt's height is fixed by an assumed volume for each oxide, which the added thickness mostly repeats.", "note": "This is one small glass. Its step scatters from glass to glass by 0.6 to 1.2 V, depending on the layer, so only the mean of many is a prediction. A state's shares are as our DFT code divides it among the atoms, and another division would give other shares.", "caution": "Some of these results are doubtful; see the notes after them.", "zero_of_the_shifts": "The blank only adds HfO₂ to HfO₂, which should shift nothing, yet its vacuum step lies 0.26 ± 0.05 V from that of the stack with no layer, for an unknown cause. So the zero of these shifts is unsure by about that much, and those from the blank were mostly more negative than the measured ones.", "threshold_shift_of_all_cells_V": {"mean": -0.68, "standard_error": 0.082, "cells": 128, "mean_from_the_stack_with_no_layer": -0.415}, "r2SCAN": {"vacuum_step_hafnia_less_silica_eV": -0.49, "slab_gap_eV": 4.019, "highest_filled_state_shares": {"O": 0.93, "Si": 0.0, "Hf": 0.06, "Ca": 0.0, "Dy": 0.0}, "lowest_empty_state_shares": {"O": 0.44, "Si": 0.0, "Hf": 0.55, "Ca": 0.0, "Dy": 0.01}, "threshold_shift_V": -1.035, "largest_force_left_eV_per_angstrom": 0.03, "dopants": {"Ca": {"effective_coordination_number": 5.02, "oxygen_bond_angstrom": 2.396, "share_of_its_oxygens_on_Si": 0.57, "share_of_its_oxygens_on_Hf": 0.57}, "Dy": {"effective_coordination_number": 5.86, "oxygen_bond_angstrom": 2.291, "share_of_its_oxygens_on_Si": 0.38, "share_of_its_oxygens_on_Hf": 0.86}}, "Si_O_Si_bridges": 41, "oxygens_on_one_Si": 15, "O_O_bonds": 0}, "structure_from_the_learned_potentials": {"cell_angstrom": [10.5, 10.5, 29.0], "elements": "O Si Si O O O Si O O O O Si O Si Si O Si Si O O O Si Si O O O O O O O O O Si O O O Si Si O O O Si O O O O Si O Si O Si O O O O Si O O Si Si O O Si Si O O Si O Si O O O Hf O O Hf O O Hf O O O Hf Hf Hf O O Hf O O Hf O O Hf O O O Hf O O O O O O Hf Hf O O O O O O O O O O O Hf Hf O O O O O O Hf Hf O O Hf O O Hf Hf Hf O O O O Hf O Hf Hf Hf Ca O O O Dy Dy Ca Dy Ca O O O O O O Dy O Ca", "tags": "110111100111101011111011101101111001010000000011000001100111110010010000122122112221122122111222111111122111211212221221112122122211222221111221111111111111111111", "positions_angstrom": [[1.408, 2.546, 9.787], [1.984, 8.237, 9.448], [0.545, 3.571, 8.87], [10.467, 2.491, 11.968], [10.084, 4.361, 9.994], [7.576, 1.996, 12.128], [3.942, 2.426, 13.234], [4.433, 6.752, 5.283], [5.133, 9.379, 5.779], [2.124, 8.689, 12.929], [4.866, 5.457, 9.563], [8.748, 5.098, 10.488], [7.229, 10.091, 13.122], [8.955, 9.348, 6.92], [8.764, 9.577, 13.759], [5.259, 4.156, 5.339], [4.978, 6.966, 14.24], [7.231, 3.331, 15.115], [4.82, 7.084, 12.609], [5.274, 0.39, 10.677], [5.942, 3.896, 15.923], [8.358, 6.497, 8.174], [1.048, 9.292, 11.933], [4.818, 3.709, 12.915], [2.696, 2.373, 12.177], [4.256, 7.725, 7.721], [8.862, 6.553, 9.682], [8.462, 5.686, 11.944], [6.817, 6.023, 8.097], [2.876, 7.788, 17.884], [6.394, 6.195, 14.279], [9.32, 0.839, 13.588], [6.139, 0.308, 9.405], [9.848, 2.943, 7.896], [9.446, 10.3, 8.134], [7.403, 9.6, 9.66], [4.066, 5.213, 5.717], [1.392, 1.925, 11.336], [5.896, 3.523, 7.75], [5.955, 1.586, 5.824], [10.474, 4.151, 5.607], [6.244, 3.152, 6.204], [1.408, 8.662, 7.957], [2.59, 8.597, 5.716], [10.284, 9.016, 5.994], [8.441, 7.936, 7.494], [6.649, 1.112, 13.204], [9.301, 0.564, 10.764], [6.064, 0.06, 6.438], [7.864, 3.404, 6.017], [1.165, 8.214, 6.424], [2.559, 4.74, 5.27], [1.379, 4.453, 7.773], [7.386, 1.426, 9.09], [8.339, 7.978, 13.505], [1.242, 4.994, 6.221], [0.971, 6.608, 6.253], [2.479, 6.637, 9.273], [9.165, 1.528, 12.123], [8.526, 0.312, 9.366], [1.405, 0.317, 11.438], [7.25, 4.428, 10.046], [9.262, 3.897, 6.681], [3.867, 6.323, 8.51], [3.164, 9.04, 10.075], [5.434, 0.229, 7.937], [4.122, 8.143, 6.122], [0.698, 8.38, 10.555], [6.134, 4.733, 8.811], [9.126, 5.378, 7.323], [7.634, 10.082, 6.281], [3.843, 5.244, 7.316], [4.318, 8.904, 16.9], [5.605, 7.734, 21.914], [5.604, 10.457, 21.72], [2.186, 6.022, 18.494], [9.104, 7.733, 21.912], [7.356, 5.247, 23.675], [8.59, 6.126, 14.179], [0.272, 3.38, 18.338], [9.107, 10.456, 21.721], [0.354, 2.806, 23.725], [9.104, 3.954, 23.302], [9.203, 1.141, 15.912], [8.876, 10.446, 19.55], [3.853, 5.248, 23.675], [9.102, 2.483, 21.912], [2.399, 1.063, 16.266], [3.854, 8.056, 23.727], [7.354, 2.806, 23.73], [9.517, 6.882, 19.204], [0.694, 6.504, 20.113], [7.71, 4.166, 13.828], [9.106, 9.203, 23.304], [0.355, 8.055, 23.727], [0.355, 10.498, 23.677], [3.021, 2.701, 17.312], [1.806, 2.396, 19.085], [8.537, 3.14, 16.097], [4.334, 9.374, 19.542], [0.576, 1.536, 15.759], [7.418, 6.826, 20.036], [0.312, 6.638, 17.687], [0.353, 5.248, 23.675], [2.105, 3.953, 23.302], [4.705, 4.283, 19.81], [9.97, 8.872, 19.191], [2.68, 4.202, 19.463], [7.354, 10.496, 23.677], [5.76, 7.517, 17.708], [8.774, 5.121, 18.483], [9.106, 5.207, 21.718], [7.367, 1.43, 20.094], [2.105, 10.456, 21.72], [5.605, 5.208, 21.719], [5.605, 2.482, 21.914], [8.872, 1.029, 17.872], [5.605, 3.954, 23.302], [7.354, 6.618, 22.201], [4.059, 1.898, 19.992], [0.111, 1.367, 20.095], [2.765, 9.675, 15.844], [2.105, 2.482, 21.912], [6.491, 3.854, 19.104], [3.854, 2.806, 23.728], [3.854, 1.367, 22.203], [5.478, 0.523, 19.32], [7.355, 8.055, 23.729], [2.104, 5.207, 21.719], [2.105, 9.203, 23.303], [1.959, 0.569, 18.176], [4.164, 6.405, 20.059], [0.354, 6.618, 22.201], [5.605, 9.204, 23.304], [0.353, 1.367, 22.202], [2.104, 7.734, 21.911], [3.854, 10.497, 23.678], [8.335, 5.952, 16.1], [5.056, 0.227, 17.403], [3.784, 4.216, 16.137], [0.018, 5.933, 14.569], [7.354, 1.368, 22.204], [3.854, 6.618, 22.201], [5.719, 7.874, 19.633], [8.694, 8.232, 11.206], [7.016, 1.727, 14.707], [2.048, 5.121, 16.677], [3.826, 5.975, 14.91], [10.236, 4.824, 16.603], [8.779, 3.164, 19.407], [4.22, 9.311, 11.949], [6.74, 5.449, 17.464], [1.819, 7.362, 14.855], [10.07, 9.276, 12.654], [4.477, 5.036, 17.863], [7.024, 9.512, 19.431], [4.914, 8.347, 15.064], [5.005, 1.133, 13.141], [8.961, 9.724, 15.363], [6.095, 5.184, 12.322], [3.38, 2.478, 14.778], [1.913, 9.291, 19.559]]}, "structure_after_r2SCAN": {"cell_angstrom": [10.5, 10.5, 29.0], "elements": "O Si Si O O O Si O O O O Si O Si Si O Si Si O O O Si Si O O O O O O O O O Si O O O Si Si O O O Si O O O O Si O Si O Si O O O O Si O O Si Si O O Si Si O O Si O Si O O O Hf O O Hf O O Hf O O O Hf Hf Hf O O Hf O O Hf O O Hf O O O Hf O O O O O O Hf Hf O O O O O O O O O O O Hf Hf O O O O O O Hf Hf O O Hf O O Hf Hf Hf O O O O Hf O Hf Hf Hf Ca O O O Dy Dy Ca Dy Ca O O O O O O Dy O Ca", "tags": "110111100111101011111011101101111001010000000011000001100111110010010000122122112221122122111222111111122111211212221221112122122211222221111221111111111111111111", "positions_angstrom": [[1.429, 2.541, 9.749], [1.986, 8.241, 9.448], [0.545, 3.571, 8.87], [10.502, 2.532, 11.918], [10.112, 4.378, 9.987], [7.611, 2.058, 12.056], [3.994, 2.505, 13.135], [4.433, 6.752, 5.283], [5.133, 9.379, 5.779], [2.151, 8.712, 12.905], [4.872, 5.465, 9.558], [8.781, 5.125, 10.462], [7.272, 10.167, 13.06], [8.955, 9.348, 6.92], [8.792, 9.652, 13.728], [5.259, 4.156, 5.339], [5.075, 7.084, 14.1], [7.31, 3.412, 15.025], [4.959, 7.178, 12.461], [5.274, 0.445, 10.66], [6.053, 4.01, 15.851], [8.358, 6.497, 8.174], [1.072, 9.314, 11.915], [4.848, 3.778, 12.747], [2.724, 2.393, 12.121], [4.256, 7.725, 7.721], [8.898, 6.576, 9.658], [8.503, 5.768, 11.888], [6.817, 6.023, 8.097], [3.027, 7.951, 17.669], [6.46, 6.267, 14.187], [9.364, 0.906, 13.526], [6.142, 0.334, 9.396], [9.848, 2.943, 7.896], [9.446, 10.3, 8.134], [7.398, 9.635, 9.654], [4.066, 5.213, 5.717], [1.418, 1.938, 11.3], [5.896, 3.523, 7.75], [5.955, 1.586, 5.824], [10.474, 4.151, 5.607], [6.244, 3.152, 6.204], [1.408, 8.662, 7.957], [2.59, 8.597, 5.716], [10.284, 9.016, 5.994], [8.441, 7.936, 7.494], [6.683, 1.185, 13.142], [9.327, 0.614, 10.715], [6.064, 0.06, 6.438], [7.864, 3.404, 6.017], [1.165, 8.214, 6.424], [2.559, 4.74, 5.27], [1.379, 4.453, 7.773], [7.386, 1.448, 9.058], [8.366, 8.053, 13.476], [1.242, 4.994, 6.221], [0.971, 6.608, 6.253], [2.477, 6.64, 9.265], [9.192, 1.582, 12.066], [8.526, 0.339, 9.347], [1.423, 0.335, 11.401], [7.283, 4.452, 10.025], [9.262, 3.897, 6.681], [3.867, 6.323, 8.51], [3.171, 9.042, 10.068], [5.434, 0.229, 7.937], [4.122, 8.143, 6.122], [0.704, 8.396, 10.543], [6.134, 4.733, 8.811], [9.126, 5.378, 7.323], [7.634, 10.082, 6.281], [3.843, 5.244, 7.316], [4.478, 9.085, 16.712], [5.762, 7.965, 21.731], [5.76, 10.688, 21.537], [2.351, 6.193, 18.329], [9.261, 7.964, 21.729], [7.513, 5.478, 23.492], [8.663, 6.188, 14.086], [0.432, 3.543, 18.173], [9.264, 10.688, 21.538], [0.51, 3.038, 23.542], [9.261, 4.185, 23.119], [9.321, 1.253, 15.81], [9.008, 10.61, 19.404], [4.01, 5.479, 23.492], [9.259, 2.714, 21.729], [2.526, 1.213, 16.151], [4.01, 8.287, 23.544], [7.511, 3.037, 23.547], [9.677, 7.057, 18.995], [0.868, 6.755, 19.912], [7.747, 4.237, 13.718], [9.262, 9.434, 23.121], [0.512, 8.286, 23.544], [0.512, 10.729, 23.494], [3.14, 2.871, 17.187], [1.96, 2.571, 18.953], [8.66, 3.244, 15.947], [4.483, 9.575, 19.366], [0.692, 1.622, 15.627], [7.569, 7.039, 19.84], [0.447, 6.807, 17.472], [0.51, 5.479, 23.492], [2.262, 4.184, 23.119], [4.836, 4.455, 19.671], [10.092, 9.053, 18.991], [2.808, 4.394, 19.311], [7.511, 10.727, 23.494], [5.896, 7.693, 17.533], [8.927, 5.272, 18.339], [9.263, 5.438, 21.535], [7.51, 1.629, 19.926], [2.262, 10.687, 21.537], [5.762, 5.439, 21.536], [5.762, 2.714, 21.732], [9.028, 1.229, 17.762], [5.762, 4.185, 23.119], [7.511, 6.85, 22.018], [4.223, 2.126, 19.818], [0.255, 1.58, 19.932], [2.928, 9.859, 15.687], [2.262, 2.713, 21.729], [6.608, 4.043, 18.962], [4.011, 3.038, 23.545], [4.011, 1.598, 22.02], [5.63, 0.718, 19.142], [7.512, 8.286, 23.546], [2.26, 5.438, 21.536], [2.261, 9.434, 23.12], [2.115, 0.73, 18.061], [4.295, 6.617, 19.878], [0.51, 6.849, 22.018], [5.762, 9.435, 23.121], [0.51, 1.598, 22.019], [2.261, 7.965, 21.728], [4.011, 10.728, 23.495], [8.446, 6.069, 15.996], [5.212, 0.408, 17.226], [3.898, 4.36, 16.011], [0.089, 5.978, 14.429], [7.51, 1.599, 22.02], [4.011, 6.85, 22.018], [5.861, 8.072, 19.453], [8.702, 8.255, 11.205], [7.052, 1.819, 14.63], [2.161, 5.29, 16.501], [3.918, 6.11, 14.758], [10.357, 4.936, 16.475], [8.954, 3.303, 19.243], [4.225, 9.374, 11.948], [6.853, 5.622, 17.357], [1.872, 7.37, 14.896], [10.095, 9.332, 12.622], [4.568, 5.216, 17.714], [7.156, 9.717, 19.245], [5.037, 8.494, 14.867], [5.043, 1.208, 13.091], [8.974, 9.829, 15.33], [6.152, 5.262, 12.232], [3.459, 2.62, 14.675], [2.063, 9.436, 19.405]]}, "notes_on_the_results": {"known_limit": "Where our DFT code holds a lanthanide's 4f shell in the core, it uses pslibrary's PAW files with an added f projector. That projector was set by agreement with VASP, so a repeat in VASP isn't wholly independent. "}, "run_times": ["melt and quench of 2 cells with the learned potential PET-MAD, 64 runs (162 atoms): 2,986 to 5,353 s each on 4 vCPUs (AMD EPYC, Intel Xeon).", "r²SCAN relaxation in our DFT code, 128 runs (162 atoms): 137 to 1,012 s each on 16 vCPUs (AMD EPYC, Intel Xeon).", "HSE06 single point in our DFT code, 4 runs (162 atoms): 480 to 729 s each on 16 vCPUs (AMD EPYC)."]}